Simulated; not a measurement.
{"formula": "HoGa3", "space_group": "P6_3/mmc", "property": "plasma frequency and Fermi velocity", "method": {"name": "r²SCAN", "program": "Our DFT code and BoltzTraP2 26.3.1", "known_error": "In our tests on 28 metals, its plasma frequencies missed the measured ones by 13% in the median and were mostly too high, most of all in the magnets Fe and FeSn, at 1.7 and 2.6 times the measured."}, "notes": ["BoltzTraP2 interpolated the bands from 637 irreducible k-points. The sums over the Fermi surface are at 300 K, without spin–orbit coupling. The plasma frequency is Drude's, unscreened. All electrons are taken to have one mean free path λ, which isn't calculated. Correlations that make electrons heavier are left out.", "The remaining notes are on the crystal's structure and ground state.", "A real form can lie above another if it is made at high pressure or temperature. DFT can also misrank two forms, as r²SCAN puts rutile above anatase, and hcp Co above bcc.", "Ho is calculated as trivalent, with its 4f electrons held in the core, so their moment and levels are left out. Its PAW file is pslibrary's, regenerated with an added f projector that was set by agreement with VASP."], "structure": {"cell": {"a": 6.089, "c": 13.975}, "sites": [["Ho", "2b", 0, 0, 0.25], ["Ho", "4f", "1/3", "2/3", 0.0934], ["Ga", "6h", 0.5236, 0.0472, 0.25], ["Ga", "12k", 0.1685, 0.337, 0.5812]], "relaxed_in": "r²SCAN", "starting_structure": "a measured one from the Crystallography Open Database"}, "values": {"plasma_frequency_eV": 3.75, "rms_fermi_velocity_1e5_m_per_s": 5.59, "resistivity_times_mean_free_path_1e-16_ohm_m2": 21.6, "lowest_plasma_frequency_eV": 3.48, "highest_plasma_frequency_eV": 4.24, "resistivity_times_mean_free_path_along_best_axis_1e-16_ohm_m2": 17.7, "resistivity_times_mean_free_path_along_worst_axis_1e-16_ohm_m2": 24.2}, "ground_state": {"method": "r²SCAN", "program": "our DFT code", "energy_above_hull_meV_per_atom": 13, "magnetic_order_without_4f_moments": "none"}, "notes_on_the_results": {"notes": ["The plasma frequency is 3.48 eV in the ab plane and 4.24 along c, with a root mean square of 3.75. On their own k-mesh, these sums have 0.32 states per eV and atom at the Fermi level.", "The resistivity times λ is 24.2 × 10⁻¹⁶ Ω m² in the ab plane and 17.7 along c, with a harmonic mean of 21.6.", "The remaining notes are on the crystal's structure and ground state.", "The crystal lies 13 meV per atom above another structure of this formula, one from the Materials Project in space group P6_3/mmc too but with its atoms arranged differently."]}, "run_times": {"this_property": ["Our DFT code, r²SCAN single point with band energies, 9 runs (24 atoms, 147 k-points): from 15 s (bands at 30 k-points) to 2.0 min (bands at 320 k-points) on 16 vCPUs, summing to 9.1 min.", "BoltzTraP2, band interpolation and Boltzmann transport, 5 runs (24 atoms, 7 bands): from 3 s (30 irreducible k-points) to 8 s (637 irreducible k-points) on 4 vCPUs (AMD EPYC), summing to 24 s.", "Together these used 2.4 vCPU-hours."]}}